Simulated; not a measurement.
{"formula": "Li2ZrAs2", "space_group": "P-3m1", "property": "plasma frequency and Fermi velocity", "method": {"name": "r²SCAN", "program": "The DFT code and BoltzTraP2 26.3.1", "known_error": "In our tests on 28 metals, its plasma frequencies missed the measured ones by 13% in the median and were mostly too high, most of all in the magnets Fe and FeSn, at 1.7 and 2.6 times the measured."}, "notes": ["BoltzTraP2 interpolated the bands from 1829 irreducible k-points. The sums over the Fermi surface are at 300 K, without spin–orbit coupling. The plasma frequency is Drude's, unscreened. All electrons are taken to have one mean free path λ, which isn't calculated. Correlations that make electrons heavier are left out."], "caution": "Some of these results are doubtful; see the notes after them.", "values": {"plasma_frequency_eV": 1.03, "rms_fermi_velocity_1e5_m_per_s": 3.76, "resistivity_times_mean_free_path_1e-16_ohm_m2": 198, "lowest_plasma_frequency_eV": 0.52, "highest_plasma_frequency_eV": 1.2, "resistivity_times_mean_free_path_along_best_axis_1e-16_ohm_m2": 153, "resistivity_times_mean_free_path_along_worst_axis_1e-16_ohm_m2": 473}, "structure": {"cell": {"a": 3.982, "c": 6.789}, "sites": [["Li", "2d", "1/3", "2/3", 0.3754], ["Zr", "1a", 0, 0, 0], ["As", "2d", "1/3", "2/3", 0.7726]], "relaxed_in": "r²SCAN", "starting_structure": "a calculated one, made by putting other elements into a structure from the Materials Project or the Crystallography Open Database and relaxing it with the learned potential PET-OMat"}, "ground_state": {"method": "r²SCAN", "program": "dft", "energy_above_hull_meV_per_atom": 0, "magnetic_order": "none"}, "notes_on_the_results": {"notes": ["The plasma frequency is 1.20 eV in the ab plane and 0.52 along c, with a root mean square of 1.03. On their own k-mesh, these sums have 0.053 states per eV and atom at the Fermi level.", "The resistivity times λ is 153 × 10⁻¹⁶ Ω m² in the ab plane and 473 along c, with a harmonic mean of 198.", "In this method it has few carriers, whose number rests on a slight overlap of the bands, so these figures are only rough."]}, "run_times": {"this_property": ["r²SCAN single point with band energies, 5 runs (5 atoms, 576 k-points): from 8 s (bands at 294 k-points) to 15 s (bands at 320 k-points) on 4 vCPUs (Intel Xeon), summing to 54 s.", "r²SCAN single point with band energies, 2 runs (5 atoms, 576 k-points): 6 s (bands at 712 k-points) and 14 s (bands at 1,829 k-points) on 16 vCPUs.", "BoltzTraP2, band interpolation and Boltzmann transport, 4 runs (5 atoms, 4 bands): from 4 s (101 irreducible k-points) to 20 s (1,829 irreducible k-points) on 4 vCPUs (Intel Xeon), summing to 33 s.", "Together these used 11 vCPU-minutes."]}}